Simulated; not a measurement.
{"formula": "BaV2As2", "space_group": "I4/mmm", "property": "Bader charges", "method": {"name": "r²SCAN, with Bader's analysis of the density", "program": "our DFT code", "known_error": "In our tests on over 100 crystals, our DFT code's and VASP's mean charges of an element differed by 0.01 e in the median, and by about 0.3 e at most, in perchlorates, where our DFT code's match a calculation with all the electrons."}, "notes": ["A Bader charge is not an oxidation state: in a salt it's usually smaller, and in an alloy it also counts how the atoms share the space.", "Our own script averages the atoms' charges, and gives any maximum of the density on a bond between two like atoms of a non-metal or metalloid to those atoms.", "Electrons between the atoms, as in an electride, count as an atom's unless the density has a maximum there.", "The remaining notes are on the crystal's structure and ground state.", "r²SCAN's large moments on V made several metals' volumes over 5% too large in our tests."], "caution": "The crystal's structure or ground state is in some doubt; see the notes after the results.", "values": {"mean_charges_e": {"Ba": 1.32, "V": 0.91, "As": -1.58}, "mean_basin_volumes_Å3": {"Ba": 26.5, "V": 13.1, "As": 29.3}}, "structure": {"cell": {"a": 3.998, "c": 13.9}, "sites": [["Ba", "2a", 0, 0, 0], ["V", "4d", 0, 0.5, 0.25], ["As", "4e", 0, 0, 0.3608]], "relaxed_in": "r²SCAN", "starting_structure": "a calculated one from the Alexandria database"}, "ground_state": {"method": "r²SCAN", "program": "our DFT code", "energy_above_hull_meV_per_atom": 0, "magnetic_order": "antiferromagnetic"}, "notes_on_the_results": {"notes": ["The remaining notes are on the crystal's structure and ground state.", "Only some starts reach its moments, and DFT often gives such a metal moments that the real one lacks, so this one's may not be real."]}, "run_times": {"this_property": ["Our DFT code, r²SCAN single point with Bader charges (10 atoms, 512 k-points, spin-polarised): 23 s on 16 vCPUs (AMD EPYC)."]}}